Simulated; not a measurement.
{"step": "WH2* → WH* + H*", "face": "W(110)", "about": "Part of a network of reactions for the thermal atomic layer deposition of W on itself. The slab was cut from the crystal at rev-vdW-DF2's lattice (a = 3.172 Å), and is 6.7 Å thick, with its lowest 50% of atoms held. In rev-vdW-DF2's tests of this slab with Cl, CO and an adatom, a finer k-mesh than the energies' moved an energy of adsorption by up to 0.04 eV (2.1%), a wider cell (where the site was the same) by 0.010 eV (0.5%), and more held layers by 0.02 eV (0.8%), where the percentages are of those energies' mean size.", "method": "Plane-wave PAW DFT in our DFT code. rev-vdW-DF2 made the structures and vibrations, from starts that learned potentials proposed, and r²SCAN+rVV10, optB88-vdW and RPBE are single points on those structures. optB88-vdW is close kin to rev-vdW-DF2, so their agreement shows little, and RPBE has no dispersion, so it binds large fragments too weakly. A star marks what is adsorbed. Each fragment is alone in its cell on a clean face, where a film that grows is crowded and rough. Energies are electronic, with no zero-point energy unless they say so. The slab is W64, with its lowest 32 atoms held, in a cell of 1.14 nm² by 22.5 Å, with a dipole correction. Its k-mesh is 3×3 for structures and 3×3 for energies, which are extrapolated from a Gaussian smearing of 0.2 eV. Each energy had a search for lower electronic states. rev-vdW-DF2's also tested for a magnet, and the other methods have spin only where it found one. Wavenumbers are with the slab held still, so by the reduced mass the stretch of a bond to one of its atoms is too low, by up to about half where that atom is much the lighter. Reactants and products are each at their lowest found, and apart, from runs that aren't among those timed here. Atoms count as bonded within 1.22 times the sum of their covalent radii plus 0.1 Å, and hollows of different stacking aren't told apart.", "search": "The learned potential PET-MAD began 18 scans and 40 guesses with the bonds half made, and refined the lowest, which it also tried at 24 other places. Another learned potential climbed from 32 copies of the lowest tops. DFT tried 2 of the lowest paths, and a lower one may exist. Moves between sites and conformers are taken to be faster than the step. One calculator jumped between all these structures, which is the likely cause of any warning on its trajectory's energy.", "known_errors": ["Against 15 barriers of small molecules on Ru, Rh, Ir and NiAl, derived from measurements (three are those of functionals that match molecular beams, one of them RPBE), the mean absolute error was 0.41 eV (46% of the mean size) in rev-vdW-DF2, 0.50 (55%) in r²SCAN+rVV10, 0.35 (39%) in optB88-vdW and 0.16 (18%) in RPBE. On average rev-vdW-DF2 put the 7 from the gas 0.56 eV (77%) too low, the 5 splittings on the surface 0.29 eV (31%) too low and the 3 recombinations 0.28 eV (22%) too high. In rev-vdW-DF2, 29 differences between them of over 0.2 eV (0.87 on average) were 58% off, and 86% had the right sign. So rev-vdW-DF2 missed our pass mark (0.2 eV and 25%, with differences under 50% off and 85% right in sign). RPBE met it. Trends between faces are barely tested. No measured case had a halogen, a precursor or a large ligand, or was on Mo or a silicide.", "In all 26 whole reactions that were checked against tabulated enthalpies (of metal halides, carbonyls and RuO₄), all four methods put the way from the gaseous precursor to the film too far uphill, by a mean 1.6 to 1.9 eV a molecule (47% to 57% of the mean size). Their spread doesn't show this error, and how it's shared among the steps is unknown.", "A random 162 steps were searched again on PET-MAD alone, about three times as hard and from another seed. In rev-vdW-DF2 its top was over 0.1 eV lower (about 14% of a typical barrier) in 24, and that much higher in 11. Only 10 of the lower ones were converged saddles that lead to the products, and those were at most 0.5 eV lower.", "As a test of the program alone, VASP made r²SCAN+rVV10 single points on the same structures for 1099 steps of smaller fragments without spin. Its barriers differed from our DFT code's by a mean 0.004 eV (0.6% of their mean size), and by at most 0.03."], "outcome": "The top is a saddle that was converged on DFT's forces, with a negative curvature along its mode. DFT relaxations from its two sides gave the structures before and after it. Those could stop at 0.05 eV/Å, so either may be a shelf and no true minimum.", "top_above_the_reactants_eV": {"rev-vdW-DF2": 0.55, "r²SCAN+rVV10": 0.55, "optB88-vdW": 0.59, "RPBE": 0.59, "range": "0.04 eV, 7% of their mean size (0.04 eV without RPBE)"}, "reaction_energy_eV": {"rev-vdW-DF2": 0.25, "r²SCAN+rVV10": 0.23, "optB88-vdW": 0.29, "RPBE": 0.25, "range": "0.06 eV, 24% of their mean size (0.06 eV without RPBE)", "signs": "agree"}, "rates": {"about": "By transition-state theory, at kT/h over the highest in free energy of the top and the two sides, with no tunnelling, diffusion or count of equivalent paths. Where two fragments meet, a constant is per site, and is to be multiplied by both coverages. The adsorbate's atoms vibrate harmonically on a rigid slab, with imaginary modes and those under 50 cm⁻¹ raised to that, which understates the entropy of what is loosely bound.", "°C": [200, 300, 400], "forward": {"rev-vdW-DF2_zero_point_change_to_the_top_eV": -0.08, "rev-vdW-DF2_prefactor_over_the_top_at_300_°C_per_s": "7.4e+12", "log10_rate_constant_per_s": {"rev-vdW-DF2": [7.8, 8.7, 9.4], "r²SCAN+rVV10": [7.8, 8.7, 9.4], "optB88-vdW": [7.3, 8.4, 9.1], "RPBE": [7.4, 8.4, 9.1], "range": [0.5, 0.3, 0.3], "range_without_RPBE": [0.5, 0.3, 0.3]}}, "backward": {"rev-vdW-DF2_zero_point_change_to_the_top_eV": -0.05, "rev-vdW-DF2_prefactor_over_the_top_at_300_°C_per_s": "4.8e+12", "log10_rate_constant_per_s": {"rev-vdW-DF2": [9.9, 10.4, 10.8], "r²SCAN+rVV10": [9.6, 10.2, 10.6], "optB88-vdW": [9.8, 10.4, 10.8], "RPBE": [9.5, 10.1, 10.5], "range": [0.4, 0.3, 0.3], "range_without_RPBE": [0.3, 0.2, 0.2]}}}, "in_rev-vdW-DF2": {"apart": {"WH2*": "W to 4 W; H to 1 W (×2)", "WH*": "W to 4 W; H to 1 W", "H*": "H to 3 W"}, "along_the_path": {"before": {"eV_against_the_top_on_the_structures_mesh": -0.55, "parting_W1–H3_Å": 1.88, "bonded": "W to 4 W; H to 1 W (×2)"}, "top": {"eV_against_the_top_on_the_structures_mesh": 0.0, "parting_W1–H3_Å": 2.55, "bonded": "W to 4 W; H to 1 W; H to 3 W"}, "after": {"eV_against_the_top_on_the_structures_mesh": 0.0, "parting_W1–H3_Å": 2.61, "bonded": "W to 4 W; H to 1 W; H to 3 W"}}, "at_the_top": {"bonds_to_the_slab_Å": {"W1–W(s)": [2.48, 2.48, 2.55, 3.23], "H2–W(s)": [1.89], "H3–W(s)": [1.92, 2.07, 2.16]}, "own_bonds_Å": {"W1–H2": 1.89}, "bader_charge_e": -0.7, "bader_charges_e": {"W1": 0.12, "H2": -0.4, "H3": -0.42}, "work_function_eV": {"clean": 5.02, "with_it": 4.6}, "d_band_centre_of_the_bonded_atoms_when_clean_eV": 0.0, "largest_move_of_a_slab_atom_Å": 0.17, "wavenumbers_cm-1": "122i 85 144 182 406 730 1097 1231 1354", "structure_Å": "W1 0.00 0.00 1.88; H2 1.58 -1.03 2.05; H3 -2.46 -0.15 1.21; W(s) -1.26 -1.08 0.04; W(s) -2.17 1.55 0.06; W(s) 1.54 -1.08 0.16; W(s) 0.59 1.54 0.03; W(s) -4.02 -1.05 0.01"}}, "run_times": ["a search for a fragment's poses with the learned potential PET-MAD (67 atoms): 88 s on 16 vCPUs (AMD EPYC).", "a search for a step's saddles with the learned potential PET-MAD (67 atoms): 239 s on 16 vCPUs (Intel Xeon).", "rev-vdW-DF2 search for a saddle and its ends in our DFT code, with the learned potential PET-MAD choosing the steps (67 atoms): 1,472 s on 16 vCPUs (AMD EPYC).", "rev-vdW-DF2 relaxation of a slab in our DFT code (64 atoms): 78 s on 16 vCPUs (Intel Xeon).", "rev-vdW-DF2 single point on a slab in our DFT code, with a search for lower electronic states, 3 runs (64 to 67 atoms): 35 to 337 s each on 16 vCPUs (AMD EPYC).", "r²SCAN+rVV10 single point on a slab in our DFT code, with a search for lower electronic states, 2 runs (64 to 67 atoms): 136 to 196 s each on 16 vCPUs (AMD EPYC, Intel Xeon).", "optB88-vdW single point on a slab in our DFT code, with a search for lower electronic states, 2 runs (64 to 67 atoms): 57 to 75 s each on 16 vCPUs (AMD EPYC, Intel Xeon).", "RPBE single point on a slab in our DFT code, with a search for lower electronic states, 2 runs (64 to 67 atoms): 36 to 51 s each on 16 vCPUs (AMD EPYC, Intel Xeon).", "searches for saddles and their ends with a learned potential, and not DFT (67 atoms): 14 s on one shared H100.", "rev-vdW-DF2 force constants of an adsorbate by finite differences in our DFT code (67 atoms): 803 s on 16 vCPUs (AMD EPYC)."]}